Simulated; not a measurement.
{"formula": "CaLaFeTiO6", "space_group": "Pc", "property": "orbital make-up of the electronic states", "method": {"name": "r²SCAN+U (U = 2.5 eV on Fe and 1.4 eV on Ti), with Löwdin's projections of the states", "program": "our DFT code", "known_error": "In our tests on eleven compounds of Cr to Ni, VASP's U, which acts on other orbitals than our DFT code's, gave the d states 1 to 9 points more of the valence edge, in one made the lowest empty state another band's, and moved the d states' centre up by up to 0.4 eV and the anion's p down by up to 0.6 in the five where those were compared, while another choice of orbitals often changes a share by 10 to 60% of itself."}, "notes": ["Our DFT code projects the states on free atoms' orbitals, made orthogonal by Löwdin's method, and our own script averages over energy, so counts and shares are approximate.", "A shell's centre is the mean energy of the middle 80% of its filled states, over all its element's atoms, and its marks are the means around their 10% and 90% points. Its count includes its share of the bonds, so a formally empty shell has one too.", "What a shell has below the lowest energy that is counted, as in the 2s bands of N, O and F, is left out, so its count can be short.", "Energies are from the valence-band top, and states are counted down to −12 eV. A shell may have gaps between its marks, so its centre is a mean and needn't be a level. Weight in a distant band can pull a mark far out, and the centre too.", "The U lowers the filled states of the shell that it acts on and raises the empty ones, so these figures depend on its size.", "The shares of the highest filled and the lowest empty state are means over any states that are degenerate with them. Those within 0.3 eV can differ, since a flatter band nearby can outweigh that state.", "The rest of the states lies in shells that aren't named, such as most elements' outer s, or in no orbital, as between the atoms. Most metals' empty p shells aren't projected on, so their neighbours' counts and shares take in part of that weight.", "The empty d shell of Ca is projected on for the shares, and not for the counts.", "The d shells of Ca and La are wide enough to take in part of the neighbours' states, so their weight in the filled states can be too high.", "The f shell of La is empty in the free atom, so its count is mixed in from other states, and its weight in the filled states depends much on the projection.", "The remaining notes are on the crystal's structure and ground state.", "In our tests on oxides, the gap in r²SCAN with a U missed measured ones by 0.5 eV on average, and was about as often too wide as too narrow.", "r²SCAN+U can choose the wrong magnetic order, or give one to a crystal that really has none."], "values": {"filled_shells": {"La 5d": {"electrons_per_atom": 1.2, "centre_eV": -2.85, "lower_mark_eV": -4.4, "upper_mark_eV": -1.2}, "La 4f": {"electrons_per_atom": 0.2, "centre_eV": -1.83, "lower_mark_eV": -3.8, "upper_mark_eV": -0.7}, "Fe 3d": {"electrons_per_atom": 5.6, "centre_eV": -5.52, "lower_mark_eV": -6.5, "upper_mark_eV": -1.6}, "Ti 3d": {"electrons_per_atom": 1.9, "centre_eV": -3.18, "lower_mark_eV": -4.6, "upper_mark_eV": -1.4}, "O 2p": {"electrons_per_atom": 5.0, "centre_eV": -2.24, "lower_mark_eV": -4.3, "upper_mark_eV": -0.6}}, "shares_within_0.3_eV_of_the_valence_band_top_percent": {"O 2p": 78, "Fe 3d": 14, "Ti 3d": 3, "La 5d": 1, "Ca 3d": 1, "the rest": 4}, "shares_within_0.3_eV_of_the_conduction_band_bottom_percent": {"Fe 3d": 73, "Ti 3d": 16, "O 2p": 7, "La 5d": 1, "La 4f": 1, "the rest": 1}, "shares_of_the_highest_filled_state_percent": {"O 2p": 84, "Fe 3d": 11, "Ti 3d": 1, "the rest": 3}, "shares_of_the_lowest_empty_state_percent": {"Fe 3d": 69, "Ti 3d": 20, "O 2p": 5, "La 5d": 2, "La 4f": 2, "Ca 3d": 1, "the rest": 1}}, "structure": {"cell": {"a": 5.474, "b": 5.533, "c": 9.497, "beta": 125.18}, "sites": [["Ca", "2a", 0, 0.2071, 0], ["La", "2a", 0.4849, 0.2808, 0.5007], ["Fe", "2a", 0.7397, 0.2508, 0.2497], ["Ti", "2a", 0.2419, 0.2497, 0.7516], ["O", "2a", 0.0672, 0.0318, 0.2889], ["O", "2a", 0.4032, 0.4649, 0.2071], ["O", "2a", 0.4827, 0.0372, 0.7122], ["O", "2a", 0.5682, 0.2658, 0.9963], ["O", "2a", 0.9227, 0.2293, 0.5038], ["O", "2a", 0.9966, 0.456, 0.7921]], "relaxed_in": "r²SCAN+U (U = 2.5 eV on Fe and 1.4 eV on Ti)", "starting_structure": "a calculated one from the Materials Project"}, "ground_state": {"method": "r²SCAN+U", "program": "our DFT code", "energy_above_hull_meV_per_atom": 13, "magnetic_order": "antiferromagnetic"}, "run_times": {"this_property": ["Our DFT code, r²SCAN+U single point with density of states, 2 runs (40 atoms, 45 k-points, 490-point k-mesh for the density of states, spin-polarised): 9.6 to 10 min each on 16 vCPUs (AMD EPYC).", "Of these, the runs added for the analysis of the shells (methods run: r²SCAN+U) used 2.7 vCPU-hours.", "Of these, the runs added for the analysis of the band edges (methods run: r²SCAN+U) used 2.5 vCPU-hours.", "A calculation may also rest on runs that weren't added for it."]}}